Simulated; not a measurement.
{"formula": "NH4VBP2O8(OH)", "space_group": "P2_1/c", "property": "effective masses", "method": {"name": "r²SCAN+U without spin–orbit coupling or phonons, as the bare bands' conductivity masses, averaged over each edge's carriers at 300 K", "program": "The DFT code and BoltzTraP2 26.3.1"}, "notes": ["A carrier's mass is the harmonic mean over directions.", "The distance to the next band is the least at one k-point, among the states within 0.1 eV of the edge.", "The moments are held in their order, which a real crystal may have lost at 300 K. Another order, even of nearly the same energy, can halve or double a heavy mass.", "Values are capped at 50 mₑ. A heavier mass is only rough, and the interpolation's noise can make it far too light.", "These masses can depend strongly on the U, and with the same U two codes differed by a quarter in one of our tests. Real carriers in such a crystal may hop as small polarons, which are left out.", "Coordinates of k are in the reciprocal axes of the conventional cell.", "The remaining notes are on the crystal's structure and ground state.", "In our tests on oxides, the gap in r²SCAN with a U missed measured ones by 0.5 eV on average, and was about as often too wide as too narrow.", "r²SCAN+U can choose the wrong magnetic order, or give one to a crystal that really has none."], "caution": "Some of these results are doubtful; see the notes after them.", "values": {"electron_mass_mₑ": "over 50", "electron_masses_by_direction_mₑ": {"at 2° from a": "over 50", "along b": "over 50", "at 2° from the normal to the ab plane": "over 50"}, "electron_density_of_states_mass_mₑ": 25, "effective_density_of_conduction_states_at_300_K_per_cm3": 3.1e+21, "conduction_bottom_at": "zone-boundary point k = (0.5, 0, −0.5)", "distance_to_the_next_conduction_band_of_its_spin_eV": 0.01, "hole_mass_mₑ": "over 50", "hole_masses_by_direction_mₑ": {"along c": "over 50", "normal to the bc plane": "over 50", "along b": "over 50"}, "hole_density_of_states_mass_mₑ": 20, "effective_density_of_valence_states_at_300_K_per_cm3": 2.2e+21, "valence_top_at": "zone-boundary point k = (0.5, 0.5, −0.5)", "distance_to_the_next_valence_band_of_its_spin_eV": 0.15}, "structure": {"cell": {"a": 9.457, "b": 8.256, "c": 9.772, "beta": 103.71}, "sites": [["N", "4e", 0.1704, 0.0929, 0.0665], ["H", "4e", 0.1024, 0.1858, 0.0232], ["H", "4e", 0.1361, 0.0459, 0.1516], ["H", "4e", 0.1699, 0.0038, -0.0073], ["H", "4e", 0.2733, 0.1363, 0.1049], ["H", "4e", 0.3922, 0.09, 0.4999], ["V", "4e", 0.2126, 0.6527, 0.9333], ["B", "4e", 0.3317, 0.065, 0.6902], ["P", "4e", 0.0768, 0.5614, 0.2043], ["P", "4e", 0.4219, 0.7446, 0.7204], ["O", "4e", 0.0735, 0.5114, 0.8039], ["O", "4e", 0.084, 0.6672, 0.0786], ["O", "4e", 0.1164, 0.6515, 0.3462], ["O", "4e", 0.1865, 0.0833, 0.7155], ["O", "4e", 0.3113, 0.05, 0.5345], ["O", "4e", 0.3475, 0.6297, 0.801], ["O", "4e", 0.3706, 0.7263, 0.5614], ["O", "4e", 0.4081, 0.5758, 0.2639], ["O", "4e", 0.4098, 0.2146, 0.7369]], "relaxed_in": "r²SCAN+U (U = 1 eV on V)", "starting_structure": "a measured one from the Crystallography Open Database"}, "ground_state": {"method": "r²SCAN+U", "program": "dft", "energy_above_hull_meV_per_atom": 0, "magnetic_order": "antiferromagnetic", "kind_of_order_is_decided_in_this_method": false}, "notes_on_the_results": {"notes": ["Electrons, whose edge lies at the zone-boundary point k = (0.5, 0, −0.5): 250 mₑ at 2° from a, 560 along b and 1500 at 2° from the normal to the ab plane, with a harmonic mean of 460. Their density-of-states mass, with all bands and valleys, is 24.9 mₑ. At the edge's own wavevector, the next band of its spin lies 0.03 eV higher. Among the states within 0.1 eV of the edge, that vertical distance falls to about 0.01 eV.", "The valence band comes within 0.02 eV of its top at the zone-boundary point k = (0.5, 0, −0.5) too.", "Holes, whose edge lies at the zone-boundary point k = (0.5, 0.5, −0.5): 140 mₑ along c, over 13000 normal to the bc plane and over 13000 along b, with a harmonic mean of 410. Their band comes within 0.02 eV of that edge at the zone-boundary point k = (0.5, 0, −0.5), where the gap counts as direct. Their density-of-states mass, with all bands and valleys, is 19.5 mₑ. At the edge's own wavevector, the next band of its spin lies 0.15 eV lower. Among the states within 0.1 eV of the edge, that vertical distance is no smaller.", "The gap of these bands, 1.75 eV, is well under HSE06's, 3.43, but HSE06 can overstate the gaps of such compounds, so either may be the nearer.", "The remaining notes are on the crystal's structure and ground state.", "The magnetic order is undecided, since the lowest states are too close to rank with confidence.", "The gap depends on the order: in r²SCAN+U and on the same k-points, another state, with a net moment of 1.0 μB per formula unit, has a gap that is 0.10 eV narrower."], "on_the_method": {"known_error": "We have no test on magnets or on bands as narrow as its electrons' and holes', whose masses depend strongly on the functional and the U, and whose real carriers often hop as small polarons."}}, "run_times": {"this_property": ["r²SCAN+U single point with band energies, 5 runs (76 atoms, 60 k-points, spin-polarised): from 58 s (bands at 1 k-point) to 5.2 min (bands at 320 k-points) on 16 vCPUs (AMD EPYC), summing to 12 min.", "BoltzTraP2, band interpolation and Boltzmann transport (76 atoms, 12 bands, 42 irreducible k-points): 4 s on 4 vCPUs (Intel Xeon).", "Together these used 3.3 vCPU-hours."]}}